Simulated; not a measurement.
{"formula": "PrInO3", "space_group": "Pnma", "property": "point defect", "of": {"defect": "Tm on Pr's site"}, "method": {"name": "HSE06 supercell at one k-point, with the atoms held where r²SCAN left them after a search in PBEsol, and corrected for its size, with the 4f electrons of Tm held in the core, as many as Tm³⁺ has", "program": "VASP 6.6.1, with our DFT code for the band gap and the permittivities, and pydefect 0.10.1 for the correction", "known_error": "This sort of defect wasn't checked systematically, but donors' levels deeper than 0.1 eV were 0.3 eV from measured ones on average, and anion vacancies' 0.5 eV; any level at which the 4f shell of Tm gains or loses an electron is missing, and so is any charge that needs one."}, "notes": ["Charges from +2 to −2 were calculated, in a supercell of 80 atoms whose images lie 11.4 Å apart. There, at one mean-value k-point, away from Γ, VASP relaxed 17 defect structures with PBEsol, and then, with r²SCAN, the best at each charge that the defect held. A relaxation stops, often at its first step in the second functional, once it is predicted to gain under 4 meV more in the first or 8 meV in the second, and that gain is counted. One that runs out of steps may have up to 50 meV left. The size correction (after Kumagai and Oba) uses a static permittivity of 18 to 22 by axis.", "An electron that might trap itself beside it wasn't sought.", "The remaining notes are on the crystal's structure and ground state.", "Pr is calculated as trivalent, with its 4f electrons held in the core, so their moment and levels are left out. Its PAW file is pslibrary's, regenerated with an added f projector that was set by agreement with VASP.", "Pr's filled 4f level can really lie above the anions' bands, and narrow the gap greatly.", "The gap in r²SCAN is usually too narrow, unless a real 4f level lies inside it."], "caution": "Some of these results are doubtful; see the notes after them.", "structure": {"cell": {"a": 5.958, "b": 8.205, "c": 5.676}, "sites": [["Pr", "4c", 0.0606, 0.25, 0.4812], ["In", "4a", 0, 0, 0], ["O", "4c", 0.4526, 0.25, 0.6182], ["O", "8d", 0.1971, 0.5618, 0.6945]], "relaxed_in": "r²SCAN", "starting_structure": "a calculated one from the Materials Project"}, "values": {"stable_charges": null, "transition_levels": null}, "ground_state": {"method": "r²SCAN", "program": "our DFT code", "energy_above_hull_meV_per_atom": 0, "magnetic_order_without_4f_moments": "none"}, "notes_on_the_results": {"notes": ["VASP then ran HSE06 on three of the defect's structures and on the perfect cell, with the atoms held. Those are the states that were stable in r²SCAN or might become so, and the hybrid hasn't tested any other charge. The valence-band top is the perfect cell's highest level, moved by r²SCAN's step from its k-point to the true top, and the gap of 4.2 eV is HSE06's by our DFT code. The 4f electrons of Pr are held in the core, so any band edge, level or trapping that they would bring is left out.", "Its levels in HSE06 aren't settled, since the study in r²SCAN, with self-interaction taken out, traps a hole on it, and the hybrid binds it less than that study does, and by under 0.6 eV if at all, on a structure from that study.", "Counting from the valence-band top, the study from r²SCAN's energies, in the same gap, has (+2/+1) unsettled at 0.16 eV; (+1/0) at 0.40 eV. That study's energy at a charge of +1 isn't plain r²SCAN's, whose self-interaction tends to spread a carrier. The trapped hole's energy is taken from its orbital, as calculated in the same structure without that carrier. Not all of that study's levels are settled.", "These further numbers aren't settled. By HSE06's own states, at +2, +1 and 0, the metastable (+1/0) lies 0.10 eV above the valence-band top, and (+2/0) lies 0.39 eV above the valence-band top.", "The remaining notes are on the crystal's structure and ground state.", "Learned potentials relaxed some other structures of this formula and put them higher, and DFT didn't calculate them, so one may still be lower."]}, "run_times": {"this_property": ["Our DFT code, r²SCAN single point (20 atoms, 36 k-points): 7 s on 4 vCPUs (AMD EPYC 9R45).", "Our DFT code, HSE06 single point with band energies (20 atoms, 24 k-points, bands at 2 k-points): 57 s on 16 vCPUs (AMD EPYC).", "Our DFT code, r²SCAN single point with band energies (20 atoms, 64 k-points, bands at 4 k-points): 18 s on 4 vCPUs (Intel Xeon 6975P-C).", "Our DFT code, r²SCAN DFPT Γ-point phonons, permittivity and Born charges with their ground state (20 atoms, 36 k-points, 144-point k-mesh for the field's response in a reduced basis): 27 min on 4 vCPUs (Intel Xeon 6975P-C).", "pydefect, finite-size charge corrections, 25 runs: 2 to 4 s each on 4 vCPUs, summing to 64 s.", "Its runs, timed or not, include those on the perfect crystal, and the semilocal search for the defect's structures."]}}